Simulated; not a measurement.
{"material": "amorphous Ge₄₁Sb₇Se₂₈S₂₄", "family": "infrared chalcogenide glasses", "design": {"base": "Ge", "second": "S", "second_percent": 24, "third": "Sb", "third_percent": 7, "fourth": "Se", "fourth_percent": 28}, "nominal_atomic_percent": {"Ge": 41.0, "S": 24.0, "Sb": 7.0, "Se": 28.0}, "method": "One cell of this glass, which learned potentials quenched from the melt and DFT then relaxed. One cell's values scatter about the glass's. The melts were cooled under a load, which was chosen to bring six trial glasses near their measured densities. So fast a quench leaves more disorder than a real glass has, and the composition may really crystallise or unmix. VASP then calculated the cells in r²SCAN+rVV10 at one k-point, without spin. A cell counts as relaxed if no force is over 0.15 eV/Å. A learned potential proposes how the ions follow a strain or a field, and directions in which it slides are pinned. That can leave one cell's modulus a fifth too high. The moduli are Voigt's averages, an upper bound. Neighbours are counted within 0.4 Å of the sum of their covalent radii but not across four-membered rings, and their means are over the atoms. The mean bond length averages each kind of bond's median. The formation energy is from the elements' crystals and molecules, whose runs had their own cutoff and k-meshes, with no correction. The electrons' responses are plain r²SCAN's. The spectrum is of independent electrons on a finer mesh, with the empty bands raised by HSE06's shift. Tauc's line is fitted where α is 100,000 to 400,000 per cm. The index is at 1550 nm, from that spectrum alone. The index leaves out the defects' absorption, below the Tauc gap or under 0.25 eV in r²SCAN. A nearly gapless cell's index can be a fifth from the others'.", "check_against_measurements": {"summary": "Against measurements on chalcogenide films and glasses, this method's mean error, and its root-mean-square error in a change, were: density 3% low and 4% (32 cases, and 1 with no value); Young's modulus 14% low and 20% (32 cases); index 7% high and 11% (18 cases); dielectric constant κ 4% high and 24% (8 cases, and 2 with no value); Tauc gap 22% low and 29% (27 cases). Over amorphous materials of all sorts, they were 1% high and 2% for 50 bond lengths, and 1% high and 13% for 53 coordination numbers. Between like materials the Tauc gap did no better than predicting no change. There were too few cases to judge dielectric constant κ. No formation energy or thermal conductivity was compared.", "properties": {"density": {"bar": "met", "least_change_taken_as_resolved": "10%"}, "Young's modulus": {"bar": "missed, with an error in a change of 20%, against a bar of 13% and 44% for predicting no change", "least_change_taken_as_resolved": "22%"}, "refractive index": {"bar": "missed, with an error in a change of 11%, against a bar of 3.5% and 22% for predicting no change", "least_change_taken_as_resolved": "13%"}, "mean bond length": {"bar": "missed, with an error in a change of 2.7% among films, against a bar of 2% and 22% for predicting no change", "least_change_taken_as_resolved": "4%"}, "mean coordination number": {"bar": "missed, with an error in a change of 13% (15% among films), against a bar of 10% and 69% for predicting no change", "least_change_taken_as_resolved": "17%"}}, "failed": {"Tauc gap, between like materials": "an error in a change of 29%, against a bar of 9% and 24% for predicting no change"}}, "atoms_in_the_cell": {"Ge": 41, "S": 24, "Sb": 8, "Se": 28}, "density_g_per_cm3": 4.268, "youngs_modulus_gpa": 25.777, "mean_coordination": 2.931, "mean_bond_length_angstrom": 2.45, "formation_energy_ev_per_atom": -0.141, "static_dielectric_constant": 19.405, "refractive_index": 3.229, "tauc_gap_ev": 0.983, "bulk_modulus_gpa": 21.033, "shear_modulus_gpa": 9.947, "electronic_dielectric_constant": 9.577, "hse06_gap_between_levels_at_gamma_ev": 1.006, "failures": [], "structure_from_the_learned_potential": {"cubic_cell_side_angstrom": 13.828, "positions_angstrom": {"Ge": [[3.062, 9.294, 11.192], [11.957, 6.758, 3.571], [1.414, 11.766, 0.197], [10.135, 12.716, 3.955], [9.961, 6.432, 11.104], [12.606, 1.286, 0.041], [5.246, 7.509, 6.572], [8.816, 13.318, 13.511], [4.018, 6.925, 11.411], [1.567, 9.568, 3.068], [7.594, 1.116, 4.899], [3.098, 10.624, 5.084], [9.979, 2.729, 11.486], [7.285, 3.829, 3.266], [5.383, 5.535, 9.826], [11.39, 8.793, 0.015], [9.376, 13.283, 9.954], [4.327, 13.005, 10.251], [8.945, 5.974, 5.444], [2.134, 7.022, 8.667], [8.138, 8.268, 8.612], [5.093, 0.231, 6.97], [11.79, 1.236, 6.158], [1.121, 13.569, 6.697], [8.483, 0.358, 7.791], [0.258, 7.468, 2.559], [7.477, 4.187, 9.197], [3.645, 6.084, 1.052], [6.166, 4.068, 13.094], [13.224, 11.382, 4.795], [11.932, 5.365, 13.609], [6.848, 7.128, 4.7], [5.561, 6.126, 2.824], [11.64, 12.987, 11.047], [5.267, 11.851, 13.1], [7.918, 11.959, 6.669], [1.236, 11.063, 11.666], [9.173, 9.864, 12.019], [9.224, 1.294, 1.317], [3.647, 11.265, 0.956], [9.704, 9.355, 4.002]], "S": [[10.553, 10.967, 2.674], [8.322, 4.561, 11.398], [8.347, 11.285, 10.262], [10.048, 7.617, 2.698], [5.937, 8.687, 8.348], [8.848, 3.801, 4.844], [11.213, 12.52, 5.897], [12.68, 3.855, 5.611], [13.306, 0.607, 7.881], [5.27, 4.213, 4.081], [10.174, 2.892, 0.04], [8.091, 7.929, 10.86], [3.51, 8.344, 5.455], [0.116, 10.782, 1.705], [2.612, 9.18, 8.939], [4.819, 0.06, 12.437], [6.492, 1.294, 8.375], [9.932, 6.93, 13.431], [7.481, 5.346, 1.699], [10.057, 1.936, 7.668], [4.904, 3.524, 10.982], [5.276, 1.081, 4.946], [2.009, 12.719, 10.416], [7.221, 1.732, 2.344]], "Sb": [[12.961, 10.877, 9.993], [9.804, 10.31, 8.037], [2.618, 0.788, 2.72], [1.047, 4.28, 6.609], [0.329, 5.918, 10.327], [11.563, 6.23, 6.13], [13.79, 3.491, 2.757], [2.753, 3.006, 12.371]], "Se": [[0.408, 3.683, 9.13], [7.367, 9.449, 4.436], [10.91, 12.23, 13.228], [2.122, 5.631, 12.297], [4.351, 12.725, 2.688], [4.042, 5.597, 7.738], [5.579, 6.61, 13.206], [0.524, 13.805, 4.337], [3.541, 9.046, 1.72], [13.545, 7.336, 0.175], [7.356, 11.621, 0.423], [11.513, 4.757, 2.295], [1.405, 0.316, 0.457], [11.095, 9.088, 5.915], [5.533, 11.739, 7.129], [3.965, 3.433, 0.792], [2.933, 0.955, 7.681], [1.515, 5.505, 3.249], [1.01, 11.159, 6.779], [12.857, 1.164, 11.419], [8.761, 6.002, 7.987], [10.817, 0.971, 3.065], [5.17, 10.543, 11.048], [8.18, 0.829, 11.59], [7.767, 12.535, 4.176], [11.524, 9.044, 11.189], [0.188, 3.429, 0.088], [0.759, 6.884, 6.719]]}}, "structure_relaxed_by_dft": {"cubic_cell_side_angstrom": 13.92, "positions_angstrom": {"Ge": [[2.636, 9.413, 11.634], [12.059, 6.706, 3.673], [1.301, 12.123, 0.129], [10.012, 12.668, 3.749], [10.061, 6.554, 11.257], [12.795, 1.471, 0.209], [5.314, 7.314, 6.665], [8.639, 13.369, 13.669], [4.245, 7.006, 10.899], [1.224, 9.841, 2.944], [7.567, 0.829, 4.642], [3.959, 10.846, 5.483], [9.858, 2.72, 11.732], [7.285, 3.919, 3.206], [5.502, 5.19, 9.705], [11.598, 8.854, 13.917], [9.365, 13.523, 10.194], [4.247, 13.336, 10.376], [9.079, 6.041, 5.301], [1.933, 7.095, 9.045], [8.132, 8.316, 8.732], [5.091, 0.138, 7.009], [11.734, 0.906, 6.079], [1.231, 13.6, 6.698], [8.605, 0.22, 7.876], [0.143, 7.603, 2.564], [7.781, 4.184, 9.297], [3.666, 6.221, 0.779], [6.31, 4.176, 13.233], [0.046, 11.177, 4.828], [12.216, 5.285, 13.704], [6.882, 7.163, 4.731], [5.567, 6.286, 2.726], [11.599, 13.294, 11.31], [5.125, 11.875, 13.085], [8.45, 11.902, 6.605], [1.231, 11.569, 11.649], [9.35, 9.94, 12.166], [9.166, 1.228, 1.372], [3.505, 11.426, 0.914], [9.848, 9.285, 4.214]], "S": [[10.722, 10.783, 2.772], [8.431, 4.689, 11.586], [8.526, 11.378, 10.388], [10.046, 7.453, 2.937], [5.912, 8.575, 8.45], [8.901, 3.851, 4.71], [10.706, 12.546, 5.878], [13.028, 3.832, 5.6], [13.325, 0.245, 7.787], [5.262, 4.319, 3.973], [9.992, 2.936, 0.19], [8.166, 8.051, 11.002], [3.616, 8.541, 5.859], [13.827, 10.902, 1.377], [1.738, 9.299, 9.501], [4.774, 0.072, 12.698], [6.591, 1.276, 8.264], [10.059, 7.083, 13.538], [7.475, 5.426, 1.596], [10.146, 1.827, 7.511], [5.074, 3.275, 11.005], [5.261, 0.935, 4.941], [1.928, 13.319, 10.458], [7.15, 1.825, 2.354]], "Sb": [[12.95, 11.26, 10.171], [9.907, 10.31, 8.362], [2.776, 0.88, 2.895], [1.225, 4.395, 6.829], [0.072, 5.758, 10.608], [11.8, 6.102, 6.271], [0.207, 3.687, 2.91], [2.902, 3.089, 12.301]], "Se": [[0.31, 3.641, 9.201], [7.514, 9.49, 4.615], [10.843, 12.443, 13.441], [2.352, 5.649, 12.016], [4.416, 12.897, 2.547], [4.592, 5.119, 7.414], [5.6, 6.632, 13.052], [0.709, 13.672, 4.287], [3.395, 9.313, 1.958], [13.735, 7.322, 0.173], [7.318, 11.395, 0.039], [11.759, 4.69, 2.376], [1.442, 0.541, 0.646], [11.222, 8.989, 6.13], [5.315, 11.752, 7.456], [3.984, 3.603, 0.725], [2.921, 1.119, 7.533], [1.616, 5.837, 3.271], [1.625, 11.237, 6.81], [12.891, 1.356, 11.672], [8.805, 6.115, 8.032], [10.872, 0.83, 2.994], [4.745, 10.805, 10.987], [7.959, 0.82, 11.798], [7.715, 12.612, 3.387], [11.83, 9.182, 11.337], [0.292, 3.604, 0.127], [0.635, 6.935, 6.895]]}}, "run_times": ["melt and quench on a learned NEP in LAMMPS, and an anneal on PET-MAD-S 1.6, 6 runs (99 to 101 atoms): 800 to 1,356 s each on 4 vCPUs (AMD EPYC, Intel Xeon).", "r²SCAN+rVV10 relaxation in VASP, 6 runs (99 to 101 atoms): 554 to 1,254 s each on 16 vCPUs (AMD EPYC, Intel Xeon).", "r²SCAN response to a field in VASP, 4 runs (99 to 101 atoms): 1,728 to 3,029 s each on 16 vCPUs (AMD EPYC, Intel Xeon).", "r²SCAN+rVV10 force constants in VASP, 4 runs (99 to 101 atoms): 380 to 750 s each on 16 vCPUs (AMD EPYC, Intel Xeon).", "r²SCAN+rVV10 elastic constants in VASP, 6 runs (99 to 101 atoms): 698 to 1,642 s each on 16 vCPUs (AMD EPYC, Intel Xeon).", "HSE06 levels in VASP, 4 runs (99 to 101 atoms): 178 to 205 s each on 16 vCPUs (AMD EPYC, Intel Xeon).", "r²SCAN optical spectrum in VASP, 4 runs (99 to 101 atoms): 604 to 775 s each on 16 vCPUs (AMD EPYC)."]}